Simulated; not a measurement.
{"formula": "ZrWMoO8", "space_group": "R3", "property": "refractive index and optical absorption", "method": {"name": "r²SCAN by independent particles, moved to HSE06's gap, without excitons, local fields, phonons or spin–orbit coupling", "program": "dft", "known_error": "In our tests on 54 crystals with direct gaps over 1.2 eV, it missed the refractive index measured below the gap by 3% on average, while Abbe numbers were about a quarter too high, and absorption near the edge was often only half the measured."}, "notes": ["If p, d or f levels of W form a band edge, spin–orbit coupling mixes them, which can brighten a weak or forbidden transition, though not one that parity forbids.", "The onsets share the error of HSE06's gap. In our tests on 35 oxides of early transition metals to which it gave over 4 eV, HSE06's gap was always wider than the measured one, mostly an edge of absorption, by 1.0 eV on average.", "Coordinates of k are in the reciprocal axes of the conventional cell.", "The remaining notes are on the crystal's structure and ground state.", "In a wide-gap oxide of Ti, V, Nb, Ta, Mo or W, the gap in r²SCAN is typically 0 to 15% below the measured edge of absorption, by our tests."], "structure": {"cell": {"a": 9.86, "c": 17.682}, "sites": [["Zr", "3a", 0, 0, 0], ["Zr", "3a", 0, 0, 0.2926], ["Zr", "3a", 0, 0, 0.5881], ["W", "9b", 0.0053, 0.7019, 0.8587], ["Mo", "9b", 0.0355, 0.3607, 0.3951], ["O", "9b", 0.004, 0.1731, 0.659], ["O", "9b", 0.0207, 0.1837, 0.3603], ["O", "9b", 0.0224, 0.1888, 0.0623], ["O", "9b", 0.0463, 0.5957, 0.436], ["O", "9b", 0.1173, 0.3784, 0.4841], ["O", "9b", 0.1688, 0.6872, 0.8938], ["O", "9b", 0.1669, 0.6719, 0.5954], ["O", "9b", 0.1691, 0.689, 0.1919]], "relaxed_in": "r²SCAN", "starting_structure": "a calculated one from the Alexandria database"}, "values": {"refractive_index_at_long_wavelengths": 2.05, "electronic_permittivity": 4.21, "refractive_index_at_589_nm": 2.11, "refractive_index_at_589_nm_by_polarisation": {"across c": 2.1, "along c": 2.14}, "birefringence_at_long_wavelengths": 0.032, "birefringence_at_589_nm": 0.034, "abbe_number": 23, "onset_of_direct_absorption_at_1_per_μm_eV": 4.51, "onset_above_band_gap_eV": 0.12, "onset_of_direct_absorption_at_10_per_μm_eV": 4.71, "direct_absorption_at_589_nm_per_μm": 0, "efficiency_of_an_ideal_solar_cell_0.5_μm_thick_by_direct_absorption_percent": 0.0}, "ground_state": {"method": "r²SCAN", "program": "dft", "energy_above_hull_meV_per_atom": 20, "magnetic_order": "none"}, "notes_on_the_results": {"notes": ["Every transition is moved up by 1.00 eV, which makes the least direct gap 4.51 eV, as in HSE06. The band gap in HSE06 is 4.39 eV, and without phonons nothing is absorbed between the two.", "The transition across r²SCAN's least direct gap, at the zone-boundary point k = (0, 0, 1.5), is weak: its Kane energy 2|p|²/m is 0.31 eV, as a mean over polarisations (0.47 across c and 0.00 along c). That is summed over the 2 transitions within about 0.03 eV of the lowest. The first transition at that point whose mean Kane energy is 1 eV or more lies 0.78 eV higher.", "The polarisations' onsets lie close together: their spread, from where one reaches 1 per μm to where all do, is 0.01 eV.", "Up to 12 eV, the mean ε₂, smoothed by 0.1 eV, has a peak of 5.7 at 5.9 eV.", "The remaining notes are on the crystal's structure and ground state.", "An estimate puts this formula's other structure higher. It rests on a stored DFT result in the DFT code's r²SCAN+D4, shifted by a fit to the scale of the DFT code's r²SCAN. Only the shift depends on a structure that a learned potential relaxed."]}, "run_times": {"this_property": ["HSE06 single point with band energies (33 atoms, 3×3×3 k-mesh, bands at 3 k-points): 56 s on 16 vCPUs (AMD EPYC).", "r²SCAN single point with independent-particle optics (33 atoms, 50 k-points, 281 bands, k·p interpolation between the k-points): 60 s on 16 vCPUs (AMD EPYC).", "r²SCAN single point with independent-particle optics (33 atoms, 50 k-points, 1 k-point for the optics, 104 empty bands): 20 s on 16 vCPUs (AMD EPYC).", "Together these used 36 vCPU-minutes."]}}